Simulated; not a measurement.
{"formula": "Ca2Ag2In3", "space_group": "C2/m", "property": "relaxed structure and formation energy", "method": {"name": "r²SCAN", "program": "dft", "known_error": "On alloys and other crystals with few anions or none in our tests, it missed measured formation enthalpies by 0.05 eV per atom and volumes by 1.5% on average. Its competing phases and elements may have used any of our builds. Put on one zero, their energies agreed within 0.13 meV per atom in nine of ten, but about one magnetic run in fifty ended in another state."}, "notes": ["A learned potential took the relaxation's first steps, and DFT finished it. No distortion of lower symmetry was looked for, except any that an order of spins or orbitals brings, so the crystal may be unstable against one.", "The hull is built from a list of measured and predicted phases of these elements, in the same method. Most of those were relaxed by a learned potential and then loosely by DFT, which in a few left the potential's cell as it was.", "In our tests the cohesive energies of 22 transition metals missed by 0.4 eV per atom on average, and a compound carries its elements' errors in proportion.", "The states at the Fermi level are averaged over about 0.1 eV.", "A label such as In1 counts that element's sites, in the structure's order.", "The formation energy is relative to fcc Ca, fcc Ag and tetragonal In.", "Our list of phases has no other structure of this formula, so none was compared."], "values": {"formation_energy_eV_per_atom": -0.39, "energy_above_hull_meV_per_atom": 62, "cohesive_energy_eV_per_atom": 2.83, "band_gap_eV": 0.0, "states_at_fermi_level_per_eV_per_atom": 0.41, "unenhanced_sommerfeld_coefficient_mJ_per_K2_per_mol_of_atoms": 0.97, "density_g_per_cm3": 6.17, "volume_Å3_per_atom": 24.64, "magnetic_order": "none", "dimensions_of_bonding": 3, "is_polar": false, "nearest_neighbours_Å": {"Ag–In": 2.81, "Ca–Ag": 3.15}, "neighbours": {"Ca": "4 Ag (1 at 3.15, 2 at 3.28 and 1 at 3.30 Å), 8 In at 3.35 to 3.64 Å and 3 Ca (2 at 3.88 and 1 at 4.06 Å)", "Ag": "5 In (1 at 2.81, 2 at 2.83 and 2 at 2.97 Å), 4 Ca (1 at 3.15, 2 at 3.28 and 1 at 3.30 Å) and 1 Ag at 3.29 Å", "In1": "4 Ag at 2.83 Å, 2 In at 3.04 Å and 6 Ca (2 at 3.49 and 4 at 3.61 Å)", "In2": "3 Ag (1 at 2.81 and 2 at 2.97 Å), 4 In (1 at 3.04, 1 at 3.10 and 2 at 3.46 Å) and 5 Ca (2 at 3.35, 2 at 3.52 and 1 at 3.64 Å)"}, "lowest_mixture_of_other_formulas": [{"formula": "CaIn2", "space_group": "P6_3/mmc", "share_of_atoms": 0.643, "formation_energy_eV_per_atom": -0.594, "structure_is_from": "the Materials Project"}, {"formula": "Ca2Ag7", "space_group": "Cmcm", "share_of_atoms": 0.321, "formation_energy_eV_per_atom": -0.218, "structure_is_from": "the Materials Project"}, {"formula": "Ag", "share_of_atoms": 0.036}], "energy_above_that_mixture_meV_per_atom": 62}, "structure": {"cell": {"a": 10.968, "b": 4.601, "c": 7.591, "beta": 115.78}, "sites": [["Ca", "4i", 0.3536, 0, 0.2201], ["Ag", "4i", 0.3626, 0, 0.7911], ["In", "2a", 0, 0, 0], ["In", "4i", 0.1204, 0, 0.4443]], "relaxed_in": "r²SCAN", "before_relaxation": {"source": "a calculated one from the Alexandria database", "space_group": "C2/m", "cell": {"a": 10.955, "b": 4.633, "c": 7.698, "beta": 115.19}, "sites": [["Ca", "4i", 0.3541, 0, 0.2197], ["Ag", "4i", 0.3602, 0, 0.7933], ["In", "2a", 0, 0, 0], ["In", "4i", 0.1204, 0, 0.4435]]}}, "notes_on_the_results": {"notes": ["No lower state came from starting with parallel or opposed spins."]}, "run_times": {"relaxation_and_ground_state": ["The learned potential PET-MAD, first guess at the structure, which DFT may not use (7 atoms): 9 s on 4 vCPUs (AMD EPYC).", "r²SCAN single point, 8 runs (7 atoms): from 9 s (192 k-points, light settings) to 25 s (192 k-points, spin-polarised, light settings) on 4 vCPUs (AMD EPYC), summing to 2.0 min.", "r²SCAN single point, 5 runs: from 10 s (7 atoms, 525 k-points) to 26 s (14 atoms, 120 k-points, spin-polarised, light settings) on 16 vCPUs (AMD EPYC), summing to 85 s.", "r²SCAN relaxation, 2 runs (7 atoms): 9 s (240 k-points, 5 steps) and 16 s (525 k-points, 4 steps) on 16 vCPUs (AMD EPYC).", "r²SCAN single point with band energies (7 atoms, 288 k-points, bands at 378 k-points): 14 s on 16 vCPUs (AMD EPYC).", "Together these used 42 vCPU-minutes."]}}